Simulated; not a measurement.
{"formula": "Mn2RuSn", "space_group": "I-4m2", "property": "magnetic moments under pressure", "method": {"name": "r²SCAN, from cells of slightly less and more volume with the shape and atoms relaxed, at 0 K", "program": "dft", "known_error": "In our tests of r²SCAN on three strongly magnetic metals, the net moment's fall with pressure was within 12% of the measured one in two of them, but three times too small in YFe₂, and in 29 crystals whose d ln m/d ln V was 1 or more, another meta-GGA found no magnetic order in half, and typically differed by a factor of two in the rest."}, "notes": ["r²SCAN can give V, Cr or Mn moments that are too large, or that the real metal lacks, and may then make it far too soft. In one test, on ten metals in which a third or more of the atoms were of those elements and had at least 1 μB, three bulk moduli were 24 to 43% below the measured ones, and the rest within 18%.", "The values leave out spin–orbit coupling.", "The remaining notes are on the crystal's structure and ground state.", "r²SCAN can give a metal moments that are too large, or that the real one lacks, and can choose the wrong order.", "r²SCAN's large moments on Mn made several metals' volumes over 5% too large in our tests."], "caution": "The crystal's structure or ground state is in some doubt; see the notes after the results.", "values": {"log_moment_slope_with_log_volume": 0.69, "hydrostatic_bulk_modulus_GPa": 134}, "structure": {"cell": {"a": 3.977, "c": 7.804}, "sites": [["Mn", "2a", 0, 0, 0], ["Mn", "2c", 0, 0.5, 0.25], ["Ru", "2b", 0, 0, 0.5], ["Sn", "2d", 0, 0.5, 0.75]], "relaxed_in": "r²SCAN", "starting_structure": "a calculated one from the Materials Project"}, "ground_state": {"method": "r²SCAN", "program": "dft", "energy_above_hull_meV_per_atom": 0, "magnetic_order": "ferrimagnetic"}, "notes_on_the_results": {"notes": ["With 2% less and more volume (steps of 0.02 in ln V), and the shape and atoms relaxed, in the same magnetic order, the pressure changes by +2.80 and −2.56 GPa, which is a bulk modulus of 134 GPa. Each 1% of volume changes a by 0.33% and c by 0.34%.", "The integral of the spin density's size, which is 2.09 μB per atom, changes by −1.41% when squeezed and by +1.35% when stretched, so d ln m/d ln V is 0.69.", "The remaining notes are on the crystal's structure and ground state.", "The crystal's relaxation began in space group F-43m with 4 atoms in the primitive cell, and didn't keep that symmetry.", "Its opposed Mn moments are equal, as in an antiferromagnet, and it counts as ferrimagnetic only because no symmetry relates their sites.", "Against the structure on which the magnetic orders were first compared, the lowest one's relaxation strains the crystal by up to 21.2%."]}, "run_times": {"this_property": ["r²SCAN relaxation in a fixed cell, 5 runs (16 atoms, 392 k-points, spin-polarised, 1 step): 41 to 51 s each on 16 vCPUs (AMD EPYC), summing to 3.8 min."]}}